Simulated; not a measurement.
{"series": "Ru(cymene)(chd)* (cymene is p-cymene, C10H14) (chd is 1,3-cyclohexadiene, C6H8), on the clean faces of conductors", "what_changes": "the face", "about": "These values are gathered from the members' own records, and the series may have further members that aren't given here. A pair of members is compared in the methods that have both. The methods disagree on it if two put it in opposite orders, each by more than any stated margin, and it's otherwise too close to tell if one is within that margin. Signs are counted likewise. A percentage is null where the mean size is within the margin. Agreement between methods doesn't show that they're right.", "quantities": [{"quantity": "the energy of Ru(cymene)(chd)(g) → Ru(cymene)(chd)*, in eV", "methods_and_checks": ["Plane-wave PAW DFT. rev-vdW-DF2 made the structures and vibrations, from starts that learned potentials proposed, and r²SCAN+rVV10, optB88-vdW and RPBE are single points on those structures. optB88-vdW is close kin to rev-vdW-DF2, so their agreement shows little, and RPBE has no dispersion, so it binds large fragments too weakly. A star marks what is adsorbed. Each fragment is alone in its cell on a clean face, where a film that grows is crowded and rough. Energies are electronic, with no zero-point energy unless they say so. Against 9 binding energies of H, O and small molecules on Ru, Rh and Ir, derived from measurements, the mean absolute error was 0.33 eV (29% of the mean size) in rev-vdW-DF2, 0.49 (43%) in r²SCAN+rVV10, 0.33 (29%) in optB88-vdW and 0.29 (25%) in RPBE. In rev-vdW-DF2, all of them were too strong. RPBE's error is mostly that of NH₃ and two alkanes, which it binds too weakly or not at all. In rev-vdW-DF2, 7 differences between them of over 0.2 eV (0.61 on average) were 25% off, and 100% had the right sign. So rev-vdW-DF2 missed our pass mark (0.2 eV and 25%, with differences under 50% off and 85% right in sign). Trends between faces are barely tested. No measured case had a halogen, a precursor or a large ligand, or was on Mo or a compound. In all 26 whole reactions that were checked against tabulated enthalpies (of metal halides, carbonyls and RuO₄), all four methods put the way from the gaseous precursor to the film too far uphill, by a mean 1.6 to 1.9 eV a molecule (47% to 57% of the mean size). Their spread doesn't show this error, and how it's shared among the steps is unknown."], "members": [{"member": "Ru(0001)", "rev-vdW-DF2": -1.84, "r²SCAN+rVV10": -2.34, "optB88-vdW": -1.76, "RPBE": 1.03}, {"member": "Ru(10-11)", "rev-vdW-DF2": -1.99, "r²SCAN+rVV10": -2.5, "optB88-vdW": -1.94, "RPBE": 0.81}, {"member": "Ru(10-15)", "note": "It has a ring that lies on the slab, and holds its Ru by only one carbon, so it's well on the way to splitting.", "rev-vdW-DF2": -5.67, "r²SCAN+rVV10": -6.4, "optB88-vdW": -5.51, "RPBE": -2.05}], "agreement": {"margin": 0.05, "all methods but RPBE": {"on_each_member's_sign": {"agree": 3, "disagree": 0}, "on_each_pair's_order": {"agree": 3, "disagree": 0}}, "all methods": {"on_each_member's_sign": {"agree": 1, "disagree": 2}, "on_each_pair's_order": {"agree": 3, "disagree": 0}}, "r²SCAN+rVV10 against rev-vdW-DF2": {"on_each_member's_sign": {"agree": 3, "disagree": 0}, "on_each_pair's_order": {"agree": 3, "disagree": 0}, "mean_difference": -0.58, "mean_absolute_difference_as_percent_of_the_mean_size": 18.3, "mean_absolute_difference_in_changes_between_members_as_percent_of_their_mean_size": 6.0}, "optB88-vdW against rev-vdW-DF2": {"on_each_member's_sign": {"agree": 3, "disagree": 0}, "on_each_pair's_order": {"agree": 3, "disagree": 0}, "mean_difference": 0.0967, "mean_absolute_difference_as_percent_of_the_mean_size": 3.1, "mean_absolute_difference_in_changes_between_members_as_percent_of_their_mean_size": 2.9}, "RPBE against rev-vdW-DF2": {"on_each_member's_sign": {"agree": 1, "disagree": 2}, "on_each_pair's_order": {"agree": 3, "disagree": 0}, "mean_difference": 3.1, "mean_absolute_difference_as_percent_of_the_mean_size": 97.8, "mean_absolute_difference_in_changes_between_members_as_percent_of_their_mean_size": 21.4}}}]}